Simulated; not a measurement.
{"step": "Al(CH3)3I* → Al(CH3)2I* + CH3*", "face": "Mo(111)", "about": "Part of a network of reactions for the thermal atomic layer deposition of Mo on itself. The slab was cut from the crystal at rev-vdW-DF2's lattice (a = 3.149 Å), and is 9.7 Å thick, with its lowest 50% of atoms held. In rev-vdW-DF2 its surface energy is 8% above that of the lowest face that was tried, (110). In rev-vdW-DF2's tests of this slab with Cl, CO and an adatom, a finer k-mesh than the energies' moved an energy of adsorption by up to 0.03 eV (1.5%), a wider cell (where the site was the same) by 0.010 eV (0.6%), and more held layers by 0.06 eV (3.7%), where the percentages are of those energies' mean size.", "method": "Plane-wave PAW DFT in our DFT code. rev-vdW-DF2 made the structures and vibrations, from starts that learned potentials proposed, and r²SCAN+rVV10, optB88-vdW and RPBE are single points on those structures. optB88-vdW is close kin to rev-vdW-DF2, so their agreement shows little, and RPBE has no dispersion, so it binds large fragments too weakly. A star marks what is adsorbed. Each fragment is alone in its cell on a clean face, where a film that grows is crowded and rough. Energies are electronic, with no zero-point energy unless they say so. The slab is Mo84, with its lowest 42 atoms held, in a cell of 1.20 nm² by 30 Å, with a dipole correction. Its k-mesh is 2×2 shifted for structures and 3×3 shifted for energies, which are extrapolated from a Gaussian smearing of 0.2 eV. Each energy had a search for lower electronic states. rev-vdW-DF2's also tested for a magnet, and the other methods have spin only where it found one. Wavenumbers are with the slab held still, so by the reduced mass the stretch of a bond to one of its atoms is too low, by up to about half where that atom is much the lighter. Reactants and products are each at their lowest found, and apart, from runs that aren't among those timed here. Atoms count as bonded within 1.22 times the sum of their covalent radii plus 0.1 Å, and hollows of different stacking aren't told apart.", "search": "The learned potential PET-MAD began 36 scans and 80 guesses with the bonds half made, and refined the lowest. Another learned potential climbed from 32 copies of the lowest tops. DFT tried 3 of the lowest paths, and a lower one may exist. Moves between sites and conformers are taken to be faster than the step. One calculator jumped between all these structures, which is the likely cause of any warning on its trajectory's energy.", "known_errors": ["Against 15 barriers of small molecules on Ru, Rh, Ir and NiAl, derived from measurements (three are those of functionals that match molecular beams, one of them RPBE), the mean absolute error was 0.41 eV (46% of the mean size) in rev-vdW-DF2, 0.50 (55%) in r²SCAN+rVV10, 0.35 (39%) in optB88-vdW and 0.16 (18%) in RPBE. On average rev-vdW-DF2 put the 7 from the gas 0.56 eV (77%) too low, the 5 splittings on the surface 0.29 eV (31%) too low and the 3 recombinations 0.28 eV (22%) too high. In rev-vdW-DF2, 29 differences between them of over 0.2 eV (0.87 on average) were 58% off, and 86% had the right sign. So rev-vdW-DF2 missed our pass mark (0.2 eV and 25%, with differences under 50% off and 85% right in sign). RPBE met it. Trends between faces are barely tested. No measured case had a halogen, a precursor or a large ligand, or was on Mo or a silicide.", "In all 26 whole reactions that were checked against tabulated enthalpies (of metal halides, carbonyls and RuO₄), all four methods put the way from the gaseous precursor to the film too far uphill, by a mean 1.6 to 1.9 eV a molecule (47% to 57% of the mean size). Their spread doesn't show this error, and how it's shared among the steps is unknown.", "A random 162 steps were searched again on PET-MAD alone, about three times as hard and from another seed. In rev-vdW-DF2 its top was over 0.1 eV lower (about 14% of a typical barrier) in 24, and that much higher in 11. Only 10 of the lower ones were converged saddles that lead to the products, and those were at most 0.5 eV lower.", "As a test of the program alone, VASP made r²SCAN+rVV10 single points on the same structures for 1099 steps of smaller fragments without spin. Its barriers differed from our DFT code's by a mean 0.004 eV (0.6% of their mean size), and by at most 0.03."], "outcome": "On the lowest proposed path DFT couldn't converge this step's saddle, so the barrier is only an estimate, which may be too high or too low. The top is no stationary point: DFT relaxed it with its reacting coordinates held where PET-MAD's path was highest, and with springs on any other bond within the adsorbate that was about to part. Its distances from the slab were held too, as a first relaxation slid away from that point or was otherwise unsound. ", "reaction_energy_eV": {"rev-vdW-DF2": -1.64, "r²SCAN+rVV10": -1.83, "optB88-vdW": -1.45, "RPBE": -1.48, "range": "0.38 eV, 24% of their mean size (0.38 eV without RPBE)", "signs": "agree"}, "in_rev-vdW-DF2": {"apart": {"Al(CH3)3I*": "C to 1 Mo (×2); H to 1 Mo; I to 3 Mo", "Al(CH3)2I*": "Al to 7 Mo; C to 1 Mo (×2); I to 1 Mo", "CH3*": "C to 3 Mo"}, "at_the_top": {"bonds_to_the_slab_Å": {"Al1–Mo(s)": [2.84, 2.88, 2.91, 2.92, 3.07], "C6–Mo(s)": [2.48], "C10–Mo(s)": [2.16], "I14–Mo(s)": [2.78, 2.88, 2.89]}, "own_bonds_Å": {"Al1–C2": 2.01, "Al1–C6": 2.42, "Al1–I14": 3.15}, "bader_charge_e": -0.74, "bader_charges_e": {"Al1": 1.35, "C2": -0.64, "C6": -0.57, "C10": -0.41, "I14": -0.41}, "work_function_eV": {"clean": 4.27, "with_it": 4.33}, "d_band_centre_of_the_bonded_atoms_when_clean_eV": -0.15, "largest_move_of_a_slab_atom_Å": 0.28, "wavenumbers_cm-1": "77i 12 52 74 92 107 116 130 162 206 215 241 252 311 341 392 404 416 509 556 566 585 663 711 1088 1113 1180 1337 1360 1362 1380 1413 1424 2766 2876 2931 2948 2987 2996 3027 3044 3067", "structure_Å": "Al1 0.00 0.00 1.35; C2 -0.54 -0.04 3.28; H3 0.14 -0.72 3.83; H4 -1.56 -0.39 3.46; H5 -0.43 0.96 3.74; C6 2.18 0.05 2.40; H7 2.15 -0.82 3.06; H8 1.78 0.95 2.90; H9 3.25 0.29 2.18; C10 -1.05 -2.91 2.19; H11 -0.15 -2.62 2.74; H12 -1.94 -2.56 2.75; H13 -1.09 -4.02 2.15; I14 -2.66 1.62 1.84; Mo(s) 0.24 -0.11 -1.48; Mo(s) -2.18 0.28 -0.55; Mo(s) -0.60 2.49 0.03; Mo(s) 2.72 -0.60 0.06; Mo(s) -1.43 -2.26 0.17; Mo(s) -4.82 0.92 0.05"}}, "notes": ["Past the top further bonds part, to give Al(CH3)2* + CH3* + I*, so the path doesn't end at the equation's products, and any backward rate follows only from detailed balance.", "In rev-vdW-DF2, r²SCAN+rVV10 the top lies below the reactants or the products, so the barrier is only the rise to the higher of those."], "run_times": ["a search for a fragment's poses with the learned potential PET-MAD (98 atoms): 850 s on 16 vCPUs (AMD EPYC).", "a search for a step's saddles with the learned potential PET-MAD (98 atoms): 3,442 s on 16 vCPUs (AMD EPYC).", "rev-vdW-DF2 search for a saddle and its ends in our DFT code, with the learned potential PET-MAD choosing the steps, 3 runs (98 atoms): 5,225 to 17,131 s each on 16 vCPUs (AMD EPYC, Intel Xeon).", "rev-vdW-DF2 relaxation of a slab in our DFT code (84 atoms): 71 s on 16 vCPUs (Intel Xeon).", "rev-vdW-DF2 single point on a slab in our DFT code, with a search for lower electronic states, 2 runs (84 atoms): 34 to 579 s each on 16 vCPUs (AMD EPYC).", "r²SCAN+rVV10 single point on a slab in our DFT code, with a search for lower electronic states, 2 runs (84 to 98 atoms): 339 to 371 s each on 16 vCPUs (AMD EPYC).", "optB88-vdW single point on a slab in our DFT code, with a search for lower electronic states, 2 runs (84 to 98 atoms): 252 to 317 s each on 16 vCPUs (Intel Xeon).", "RPBE single point on a slab in our DFT code, with a search for lower electronic states, 2 runs (84 to 98 atoms): 67 to 216 s each on 16 vCPUs (AMD EPYC, Intel Xeon).", "searches for saddles and their ends with a learned potential, and not DFT (98 atoms): 37 s on one shared H100.", "rev-vdW-DF2 relaxation of a held top in our DFT code, with the learned potential PET-MAD choosing the steps, 2 runs (98 atoms): 330 to 551 s each on 16 vCPUs (AMD EPYC, Intel Xeon).", "a run of our DFT code that needed more memory (98 atoms): 662 s on 16 vCPUs (Intel Xeon).", "rev-vdW-DF2 single point on a slab in our DFT code, with a search for lower electronic states (98 atoms): 376 s on 32 vCPUs (AMD EPYC).", "rev-vdW-DF2 force constants of an adsorbate by finite differences in our DFT code, 3 runs (98 atoms): 818 to 900 s each on 16 vCPUs (AMD EPYC)."]}